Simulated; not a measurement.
{"formula": "CoNi7Si8", "space_group": "P-1", "property": "Bader charges", "method": {"name": "r²SCAN, with Bader's analysis of the density", "program": "our DFT code", "known_error": "In our tests on over 100 crystals, our DFT code's and VASP's mean charges of an element differed by 0.01 e in the median, and by about 0.3 e at most, in perchlorates, where our DFT code's match a calculation with all the electrons."}, "notes": ["A Bader charge is not an oxidation state: in a salt it's usually smaller, and in an alloy it also counts how the atoms share the space.", "Our own script averages the atoms' charges, and gives any maximum of the density on a bond between two like atoms of a non-metal or metalloid to those atoms.", "Electrons between the atoms, as in an electride, count as an atom's unless the density has a maximum there.", "The remaining notes are on the crystal's structure and ground state.", "r²SCAN puts the magnetic metals Cr, Fe and Co too low in energy beside many of their compounds, so one that has been made can seem unstable, most of all where that element is among its competing phases."], "structure": {"cell": {"a": 7.584, "b": 7.594, "c": 8.358, "alpha": 114.41, "beta": 114.36, "gamma": 95.2}, "sites": [["Co", "2i", 0.0947, 0.2865, 0.374], ["Ni", "2i", 0.0367, 0.3459, 0.8735], ["Ni", "2i", 0.1533, 0.9639, 0.1242], ["Ni", "2i", 0.2126, 0.9029, 0.6225], ["Ni", "2i", 0.2856, 0.5969, 0.3752], ["Ni", "2i", 0.3476, 0.5366, 0.8774], ["Ni", "2i", 0.4047, 0.2145, 0.6269], ["Ni", "2i", 0.4658, 0.1552, 0.1263], ["Si", "2i", 0.0152, 0.4361, 0.6228], ["Si", "2i", 0.0686, 0.9912, 0.3747], ["Si", "2i", 0.1823, 0.265, 0.1284], ["Si", "2i", 0.2335, 0.8173, 0.873], ["Si", "2i", 0.262, 0.6828, 0.1252], ["Si", "2i", 0.3176, 0.2359, 0.8755], ["Si", "2i", 0.4259, 0.51, 0.6218], ["Si", "2i", 0.4865, 0.0684, 0.3751]], "relaxed_in": "r²SCAN", "starting_structure": "an ordered model of a disordered alloy, made by putting other elements into a structure from the Materials Project or the Crystallography Open Database and relaxing it with the learned potential PET-OMat"}, "values": {"mean_charges_e": {"Co": -0.58, "Ni": -0.52, "Si": 0.52}, "mean_basin_volumes_Å3": {"Co": 12.0, "Ni": 12.0, "Si": 11.7}}, "ground_state": {"method": "r²SCAN", "program": "our DFT code", "energy_above_hull_meV_per_atom": 2, "magnetic_order": "none"}, "run_times": {"this_property": ["Our DFT code, r²SCAN single point with Bader charges (32 atoms, 294 k-points): 2.5 min on 16 vCPUs (AMD EPYC)."]}}